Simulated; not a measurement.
{"kind": "the pinning of a ferroelectric domain wall by a point defect", "material": "AlN", "phase": "wurtzite (P6₃mc), whose non-polar parent has flat hexagonal layers. That phase is assumed, and needn't be the stable one, nor switch in practice", "condition": "on its own relaxed lattice", "wall": "180° wall on (11-20), the armchair inversion boundary", "defect": "a vacancy of Al, with a charge of −3", "site": "at (0.333, 0.667, 0) of the non-polar parent's cell", "method": "Plane-wave PAW DFT at 0 K, with no applied field and no zero-point energy, in our DFT code, whose builds are named with the runs below. The main method is r²SCAN+rVV10, on whose forces the structures were relaxed. The periodic cell has 240 sites and two walls, and is 23 Å long. Its vectors are held at the clean cell's, midway through a step. The defect repeats every 9.9 Å along the wall, one to 107 Å², and every energy is for that area. A uniform background balances its charge, with no correction. Its images make a charged sheet, whose field can attract a wall that is more polarisable than a domain. One wall was put at 6 places, 1.6 Å apart. At each, the defect began on its own site, wherever the switching had carried that, and its diffusion wasn't searched. Deep in a domain the defect lies 7.0 Å or more from either wall. Each time DFT relaxed it, the learned potential PET-MAD then relaxed 11 shaken copies, and DFT tried the lowest other forms that it found, and those from the wall's other places, if any. A wall's stated distance leaves out any slide or lean of under a fifth of a step. At its lowest place, the host's moves and any empty site count from a clean cell whose wall lies only about there, which can shift them by 0.1 Å or more. A climbing elastic band joins each place to the next. It began on the clean wall's path, and on another too where PET-MAD found a lower one from other orders of the moving rows. The wall was held flat, so that all the rows of atoms in one plane reverse together, and PET-MAD proposed the band's steps. A wall that moves row by row meets lower barriers. The values in r²SCAN, PBEsol, LDA and HSE06 are single points on the main method's structures, stretched to each one's own lattice, which tend to agree better than separate relaxations would. Our DFT code's energies are on a shifted 2×2×1 k-mesh, at a cutoff of 540 eV (510 in HSE06). Its search for lower electronic states was on for each of those points, which were closed shells, without spin.", "numerical_checks": "For 55 cases in AlN, GaN and ZnO, a cell of 1.5 or 2 times the area, with longer columns, changed 54 bindings by 0.012 eV on average (7% of their mean size, and 0.15 eV at most, though some under 0.04 eV rose by half or more), and one by 0.22 eV, or 46% (GaN's N vacancy with a charge of +3, which took another form in the wider cell). But the barrier through the defect, less the clean wall's, fell in 46 of the 47 that have one, on average by about 100% of its mean size, and in nine enough to change its sign. For three defects in PbTiO₃, at 2.25 times the area, those two changes were 27% and 87%. For six at HfO₂'s Pbca wall, at twice the area, they were 7% and 104%, and for a charged vacancy the second changed sign. At another of HfO₂'s (010) walls three bindings fell by 8 to 38%, most for a charged vacancy that had held the wall partway through a step. So barriers, and such bindings, hold only for the cell that is named. Other walls of fluorites, and the niobates, hadn't been compared so. In 16 cases VASP's bindings on the same structures differed by 4% on average. Three times as many shaken copies changed none of 15 defects in AlN, HfO₂ and PbTiO₃ by over 1 meV, but shakes can miss a lower form altogether. Only fluorites can have had such starts, and the method says if they did. ", "series": ["The 180° wall on (11-20), the armchair inversion boundary, in AlN, on its own relaxed lattice, with a defect at (0.333, 0.667, 0) of the non-polar parent's cell, in a supercell of 240 sites, changing the defect"], "lab_check": "No measured barrier or binding energy was found, nor any directly measured wall energy, so those are unchecked. The main method met five of six marks on walls' structure and gap, which were set beforehand. At GaN's (10-10) wall one domain's Ga layers lie 7.5 pm along c from the other's N layers, against a measured 8 ± 1 (7% less), and the wall expands by 4.7 pm, against 0 ± 4, which is the miss (1.7% of the planes' spacing; Labat et al., doi:10.1021/acsnano.5b03857). That plane is lower than (11-20), as is seen. The gap there is unchanged within 0.4%, where luminescence suggests a fall of 0.55% (arXiv:1607.04036). That met its mark only barely, so small changes of a gap shouldn't be trusted. In GaN with 31% Sc, the steps between facing columns are 2% larger for the metals, and 15% smaller for N, than those imaged in a film that its authors modelled at that share (arXiv:2312.08645).", "frame": "The wall lies in the xy plane, with the domain A above it and B below, and a step moves it upwards, so that B grows. From the non-polar parent, A's cations are shifted against its anions towards +x, and B's towards −x, and at a 90° wall both towards +z as well. A row is a line of atoms along x.", "meanings": "The binding energy is how far the lowest of the wall's places lies below the defect deep in the domain that it prefers. It's about zero or negative for a defect that repels the wall. The highest climb is the largest rise from any place to a later one as the wall passes, where steps beyond those calculated are taken to have the clean barrier.", "binding_energy_eV": {"r²SCAN+rVV10": 0.412, "r²SCAN": 0.387, "PBEsol": 0.426, "LDA": 0.442, "HSE06": 0.406}, "energy_deep_in_B_less_that_deep_in_A_eV": {"r²SCAN+rVV10": 0.0, "r²SCAN": 0.0, "PBEsol": 0.0, "LDA": 0.0, "HSE06": 0.0}, "clean_wall's_barrier_eV": {"r²SCAN+rVV10": 2.042, "r²SCAN": 2.048, "PBEsol": 1.873, "LDA": 1.946, "HSE06": 2.017}, "barrier_of_the_step_through_the_defect_upwards_and_downwards_eV": {"r²SCAN+rVV10": [1.259, 1.259], "r²SCAN": [1.278, 1.278], "PBEsol": [1.173, 1.172], "LDA": [1.202, 1.202], "HSE06": [1.27, 1.27]}, "highest_climb_to_pass_the_defect_upwards_and_downwards_eV": {"r²SCAN+rVV10": [2.471, 2.472], "r²SCAN": [2.45, 2.451], "PBEsol": [2.323, 2.323], "LDA": [2.415, 2.415], "HSE06": [2.442, 2.443]}, "agreement": "The methods agree on the sign of the defect's binding energy to the wall, and span 12% of the largest value. The methods agree on the sign of the barrier of the step through the defect, as the mean of its two directions, less the clean wall's, and span 11% of the largest value. The methods agree on the sign of the highest climb to pass the defect, in the harder direction, less the clean wall's barrier, and span 14% of the largest value.", "as_the_wall_passes": {"states": ["defect deep in A", "wall 3.9 Å below the defect", "top of band 1", "wall 2.3 Å below the defect", "top of band 2", "wall 0.8 Å below the defect", "top of band 3", "wall 0.8 Å above the defect", "top of band 4", "wall 2.3 Å above the defect", "top of band 5", "wall 3.9 Å above the defect", "defect deep in B"], "energies_eV": {"r²SCAN+rVV10": [0.0, -0.035, 2.06, 0.181, 1.467, -0.412, 0.847, -0.412, 1.467, 0.181, 2.059, -0.035, 0.0], "r²SCAN": [0.0, -0.037, 2.064, 0.184, 1.494, -0.387, 0.892, -0.387, 1.494, 0.184, 2.064, -0.037, 0.0], "PBEsol": [0.0, -0.025, 1.897, 0.172, 1.305, -0.426, 0.747, -0.425, 1.304, 0.172, 1.897, -0.025, 0.0], "LDA": [0.0, -0.026, 1.972, 0.178, 1.357, -0.442, 0.76, -0.442, 1.356, 0.178, 1.973, -0.026, 0.0], "HSE06": [0.0, -0.034, 2.036, 0.183, 1.45, -0.406, 0.863, -0.406, 1.451, 0.183, 2.036, -0.033, 0.0]}}, "in_r²SCAN+rVV10": {"clean_wall_energy_mJ_per_m2": 299, "single_domain": {"lattice_Å": {"a": 3.104, "c": 4.973}, "change_of_polarisation_as_the_wall_passes_by_Berry_phases_µC_per_cm2": 269.7}, "deep_in_A": {"a vacancy of Al": {"distances_of_the_nearest_counter_ions_from_the_empty_site_Å": [2.1, 2.14, 2.14, 2.17, 3.17]}, "furthest_move_of_a_host_atom": "N, by 0.28 Å"}, "deep_in_B": {"a vacancy of Al": {"distances_of_the_nearest_counter_ions_from_the_empty_site_Å": [2.1, 2.13, 2.13, 2.17, 3.17]}, "furthest_move_of_a_host_atom": "N, by 0.28 Å"}, "at_the_lowest_of_the_wall's_places": {"a vacancy of Al": {"distances_of_the_nearest_counter_ions_from_the_empty_site_Å": [1.97, 2.05, 2.09, 2.44, 3.17]}, "furthest_move_of_a_host_atom": "N, by 0.54 Å"}}, "from_the_last_filled_level_to_the_first_empty_one_on_the_k-mesh_deep_in_A_deep_in_B_and_at_the_lowest_place_eV": {"about": "The charged sheet bends the bands across this cell, which can narrow these by 1 eV or more, and in a squat cell its images can widen them. So they're neither the crystal's gap nor a lone defect's level.", "r²SCAN+rVV10": [3.16, 3.16, 3.24], "HSE06": [3.92, 3.92, 4.0], "with_the_walls_and_no_defect": {"r²SCAN+rVV10": 5.43, "HSE06": 6.19}}, "structure_in_r²SCAN+rVV10": {"about": "The atoms within 3.9 Å of the defect at the lowest of the wall's places, in Å from it.", "atoms": ["N -0.564 1.886 -0.014", "N -0.078 -1.010 -1.782", "N -0.641 -1.028 1.702", "N 2.438 -0.083 -0.100", "Al 1.711 -0.908 -1.555", "Al -2.400 1.686 0.008", "Al 2.443 1.726 -0.021", "Al -2.434 -0.912 1.491", "Al 0.011 2.629 1.489", "Al 0.000 -0.042 3.035", "Al 2.488 -0.935 1.501", "Al -0.003 -2.683 1.512", "N -3.169 -0.005 0.033", "Al -0.669 2.673 -1.615", "Al -0.668 -2.674 -1.636", "Al -0.685 -0.031 -3.132", "N -0.570 1.769 3.103", "N 1.913 2.661 1.538", "N 1.911 -0.025 3.085", "Al -3.151 -0.916 -1.580", "N -0.102 1.775 -3.198", "N 1.901 -2.734 1.532", "N -0.571 -3.642 -0.008"]}, "run_times": ["r²SCAN+rVV10 relaxation of the unit cell in our DFT code, with starts or steps proposed by the learned potential PET-MAD, and its Berry phases (4 atoms): 26 s on 8 vCPUs (AMD EPYC).", "r²SCAN+rVV10 relaxations and elastic bands of a clean wall in our DFT code, with starts or steps proposed by the learned potential PET-MAD (60 atoms): 322 s on 8 vCPUs (AMD EPYC).", "r²SCAN+rVV10 single points in our DFT code, with a search for lower electronic states (60 atoms): 61 s on 8 vCPUs (AMD EPYC).", "r²SCAN+rVV10 relaxations and elastic bands of the clean wall in the defect's cell, in our DFT code, with starts or steps proposed by the learned potential PET-MAD (240 atoms): 3,493 s on 16 vCPUs (AMD EPYC).", "r²SCAN+rVV10 relaxations of the defect with the wall at one place, in our DFT code, with starts or steps proposed by the learned potential PET-MAD, 8 runs (239 atoms): 149 to 199 s each on 16 vCPUs (AMD EPYC, Intel Xeon).", "r²SCAN+rVV10 relaxations in our DFT code, where the defect's forms at the wall's places differed, from each other's (239 atoms): 515 s on 16 vCPUs (AMD EPYC).", "r²SCAN+rVV10 elastic bands of one step of the wall, in our DFT code, with starts or steps proposed by the learned potential PET-MAD, 5 runs (239 atoms): 1,007 to 3,400 s each on 16 vCPUs (AMD EPYC).", "r²SCAN+rVV10 single points in our DFT code, with a search for lower electronic states, 2 runs (239 to 240 atoms): 378 to 632 s each on 16 vCPUs (AMD EPYC).", "r²SCAN relaxation of the unit cell in our DFT code, with starts or steps proposed by the learned potential PET-MAD, and its Berry phases (4 atoms): 22 s on 8 vCPUs (AMD EPYC).", "r²SCAN single points in our DFT code, with a search for lower electronic states, 2 runs (239 to 240 atoms): 560 to 807 s each on 16 vCPUs (AMD EPYC, Intel Xeon).", "PBEsol relaxation of the unit cell in our DFT code, with starts or steps proposed by the learned potential PET-MAD, and its Berry phases (4 atoms): 20 s on 8 vCPUs (AMD EPYC).", "PBEsol single points in our DFT code, with a search for lower electronic states, 2 runs (239 to 240 atoms): 165 to 432 s each on 16 vCPUs (AMD EPYC).", "LDA relaxation of the unit cell in our DFT code, with starts or steps proposed by the learned potential PET-MAD, and its Berry phases (4 atoms): 17 s on 8 vCPUs (AMD EPYC).", "LDA single points in our DFT code, with a search for lower electronic states, 2 runs (239 to 240 atoms): 189 to 335 s each on 16 vCPUs (AMD EPYC).", "HSE06 relaxation of the unit cell in our DFT code, with starts or steps proposed by the learned potential PET-MAD (4 atoms): 19 s on 8 vCPUs (AMD EPYC).", "HSE06 single points in our DFT code, with a search for lower electronic states (240 atoms): 85 s on one H200.", "HSE06 single points in our DFT code, with a search for lower electronic states (239 atoms): 174 s on one H100."]}